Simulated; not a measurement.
{"fragment": "SiH3N(CH3)2", "formula": "SiC2H9N", "covered_by": "(Cp)*, 7 in the cell, or 3.9 a nm²", "abbreviations": {"Cp": "cyclopentadienyl, C5H5"}, "face": "C54-TiSi₂(111)", "about": "Part of a network of reactions for the thermal atomic layer deposition of TiSi2 on itself. The slab was cut from the crystal at rev-vdW-DF2's lattice (a = 4.805, b = 8.267, c = 8.541 Å), and is 6.9 Å thick, with its lowest 42% of atoms held and Si outermost. In rev-vdW-DF2 it had the lowest surface energy of 26 endings of 9 low-index faces that aren't polar, each in its smallest cell, at chemical potentials midway between those of the film's equilibria with its two neighbouring solids. In rev-vdW-DF2's tests of this slab with Cl, CO and an adatom, a finer k-mesh than the energies' moved an energy of adsorption by up to 0.01 eV (1.1%), a wider cell (where the site was the same) by 0.006 eV (0.5%), and more held layers by 0.04 eV (3.5%), where the percentages are of those energies' mean size. The film is taken to be this form of the crystal, though it may grow in another, or be amorphous.", "method": "Plane-wave PAW DFT in our DFT code. rev-vdW-DF2 made the structures and vibrations, from starts that learned potentials proposed, and r²SCAN+rVV10, optB88-vdW and RPBE are single points on those structures. optB88-vdW is close kin to rev-vdW-DF2, so their agreement shows little. RPBE has no dispersion, so it binds large fragments too weakly, to the slab and to each other. A star marks what is adsorbed. Energies are electronic, with no zero-point energy unless they say so. PET-MAD ran with D3 dispersion. The slab is Ti32Si64, with its lowest 40 atoms held, in a cell of 1.82 nm² by 27.5 Å, with a dipole correction. Its k-mesh is 2×2 shifted for structures and 2×2 shifted for energies, which are extrapolated from a Gaussian smearing of 0.2 eV. Each energy had a search for lower electronic states. rev-vdW-DF2's also tested for a magnet, and the other methods have spin only where it found one. In a bond or a structure the slab's atoms are marked (s) and the layer's (l), and z is from the slab's highest atom under the layer alone. Atoms count as bonded within 1.22 times the sum of their covalent radii plus 0.1 Å, and hollows of different stacking aren't told apart. Wavenumbers are with the slab held still, so by the reduced mass the stretch of a bond to one of its atoms is too low, by up to about half where that atom is much the lighter. The layer is held still too, so the stretch of a heavy atom's bond to one of its light atoms can be several times too low. The layer's copies are spectators, and whatever the equation names is added to them. Every structure has that same count, which stay whole on the slab but are arranged anew, and its energy is taken against the layer alone, as its own search arranged it, which needn't be the lowest way. What is added can squeeze the spectators into the rest of a small cell, which can cost more than on a wide face at this coverage. Only a metal atom that is added, bare or in a complex, may bond to spectators, and not if one of its ligands is their like. Any other bond to one counts as another species, and so as another step. Whether such a layer would form, or last at a process's temperature, isn't tested here.", "the_layer_alone_in_rev-vdW-DF2": {"copies_by_their_bonds": {"C to 1 Si": 6, "C to 1 Si and 1 Ti; H to 1 Ti": 1}}, "known_errors": ["Against 9 binding energies of H, O and small molecules on Ru, Rh and Ir, derived from measurements, the mean absolute error was 0.33 eV (29% of the mean size) in rev-vdW-DF2, 0.49 (43%) in r²SCAN+rVV10, 0.33 (29%) in optB88-vdW and 0.29 (25%) in RPBE. In rev-vdW-DF2, all of them were too strong. RPBE's error is mostly that of NH₃ and two alkanes, which it binds too weakly or not at all. In rev-vdW-DF2, 7 differences between them of over 0.2 eV (0.61 on average) were 25% off, and 100% had the right sign. So rev-vdW-DF2 missed our pass mark (0.2 eV and 25%, with differences under 50% off and 85% right in sign). Trends between faces are barely tested. No measured case had a halogen, a precursor or a large ligand, or was on Mo or a compound.", "That check is of clean faces. Among spectators only two values were checked, water's binding among O on Ru and CO's barrier to burning among O on Rh (with 0.44 of a layer, against the measured 0.5), and the mean absolute error was 0.18 eV (20% of the mean size) in rev-vdW-DF2, 0.33 (37%) in r²SCAN+rVV10, 0.18 (21%) in optB88-vdW and 0.27 (30%) in RPBE. These are too few for a pass.", "A lower arrangement may exist. A fragment that is no step's reactant has seldom had such a start.", "Of 161 random states and tops on covered faces, a search twice as long from another seed found one lower by over 0.1 eV for 29 (18%), by 1.12 eV at most, and only a higher one for 25. It found one for 1 of the 2 that had none.", "In 14 random cases with no spin in the narrower cells, VASP's r²SCAN+rVV10 gave the saddles' heights over their two ends within 0.008 eV of this program's on average (1.0% of their mean size), and 0.04 eV at worst."], "search": "The learned potential PET-MAD relaxed 56 starts, and then 48 changes to the lowest. The starts brought the free molecule down onto the layer or into a hole in it, or took its poses from the clean face, so a lower form may lie behind a barrier. Some were set aside, as a spectator rose out of contact with the slab (12 starts); it broke up (5 starts); one of the slab's atoms left its site (4 starts); two spectators came within bonding distance (1 start). Another learned potential relaxed the lowest again. DFT relaxed 4 of the proposed structures.", "reaction": "SiH3N(CH3)2(g) → SiH3N(CH3)2*", "its_energy_eV": {"covered": {"rev-vdW-DF2": -0.41, "r²SCAN+rVV10": -0.43, "optB88-vdW": -0.55, "RPBE": 0.2, "range": "0.75 eV, 189% of their mean size (0.14 eV without RPBE)", "signs": "differ, but only by RPBE's"}, "clean": {"rev-vdW-DF2": -1.03, "r²SCAN+rVV10": -1.1, "optB88-vdW": -0.96, "RPBE": -0.02}}, "rise_from_the_clean_face_eV": {"rev-vdW-DF2": 0.62, "r²SCAN+rVV10": 0.67, "optB88-vdW": 0.41, "RPBE": 0.22, "range": "0.45 eV, 94% of their mean size (0.26 eV without RPBE)", "signs": "agree"}, "entrance": {"about": "A rough estimate of what it costs to get through the layer. PET-MAD pressed the molecule through the layer onto the slab and lifted it off in several ways, and DFT relaxed only the highest point of the lowest one or two, with the height of its centre held and springs that keep its bonds from stretching far, which can raise it. A point whose layer then moved by over 0.8 Å is passed over, so the easiest way in may be lower. It lay 1.8 Å from the slab. That is no saddle, it includes any rearranging of the layer, and the factor has no entropy. In rev-vdW-DF2 it takes 1.9 eV/Å to hold it there, so it's on a steep slope, and the top lies elsewhere. The layer moved by up to 0.4 Å in that relaxation, so a point further in may lie higher.", "above_the_free_molecule_eV": {"r²SCAN+rVV10": 1.28, "optB88-vdW": 1.41, "RPBE": 3.06, "signs": "agree"}, "°C": [200, 300, 400], "log10_Boltzmann_factor": {"rev-vdW-DF2": [-15.0, -12.4, -10.5], "r²SCAN+rVV10": [-13.6, -11.2, -9.6], "optB88-vdW": [-15.0, -12.4, -10.6], "RPBE": [-32.6, -26.9, -22.9], "range_without_RPBE": [1.2, 1.0]}}, "in_rev-vdW-DF2": {"bonded": "it lies clear of the slab", "bonded_on_the_clean_face": "N to 1 Si; Si to 1 Si and 1 Ti; H to 1 Ti", "bonds_to_the_slab_Å": "none, and the nearest contact is 3.92 Å", "own_bonds_Å": {"C1–N5": 1.46, "N5–C6": 1.46, "N5–Si10": 1.73, "Si10–H11": 1.5, "Si10–H12": 1.49, "Si10–H13": 1.49}, "bader_charge_e": -0.0, "bader_charges_e": {"C1": 0.34, "N5": -1.44, "C6": 0.34, "Si10": 2.76}, "work_function_eV": {"the_layer_alone": 4.3, "with_it": 4.35}, "wavenumbers_cm-1": "29 39 48 67 72 79 148 185 246 270 273 363 656 670 696 897 939 942 979 1051 1080 1128 1160 1260 1391 1418 1427 1435 1449 1466 2091 2157 2168 2851 2856 2922 2943 3000 3005", "to_the_nearest_spectators_Å": ["H4–H(l) 2.44", "H13–H(l) 2.57", "H4–C(l) 2.85"], "structure_Å": "C1 0.00 0.00 5.53; H2 -0.19 -0.93 6.10; H3 -0.43 0.85 6.11; H4 -0.55 -0.07 4.58; N5 1.43 0.16 5.27; C6 1.72 1.36 4.50; H7 1.21 1.32 3.52; H8 1.39 2.29 5.00; H9 2.80 1.44 4.31; Si10 2.55 -0.33 6.50; H11 2.59 0.56 7.71; H12 2.16 -1.70 6.95; H13 3.91 -0.34 5.89; H(l) -1.29 2.00 3.52; H(l) 4.82 -0.18 3.49; C(l) -0.32 -1.89 2.40"}, "notes": ["Some of the clean face's values are from a cell of another width.", "SiH3N(CH3)2* is bound differently on the clean face (N to 1 Si; Si to 1 Si and 1 Ti; H to 1 Ti), so the two faces' values are of unlike states."], "doubts": ["Some of these results are doubtful; see the notes after them."], "notes_on_the_results": {"doubts": ["On PET-MAD 13 of 56 starts of SiH3N(CH3)2* broke up, so it may split where it reaches the slab, as most of those starts put it in a ready hole in the layer. Its state is only the lowest that stayed whole.", "In rev-vdW-DF2 1 of 5 starts of SiH3N(CH3)2* on the clean face didn't stay as they were. The lowest of those became SiH2N(CH3)2* + H*, 0.27 eV above the given state, which may be short-lived."]}, "run_times": ["a search for a fragment's layers with the learned potential PET-MAD (216 atoms): 9,488 s on 16 vCPUs (AMD EPYC).", "anneals by molecular dynamics, and relaxations with a learned potential, and not DFT (166 atoms): 108 s on one shared H100.", "relaxations with a learned potential, and not DFT, 2 runs (166 to 179 atoms): 2 to 3 s each on one shared H100.", "rev-vdW-DF2 relaxation of a slab in our DFT code, 8 runs (166 to 179 atoms): 318 to 634 s each on 16 vCPUs (AMD EPYC, Intel Xeon).", "rev-vdW-DF2 single point on a slab in our DFT code, with a search for lower electronic states, 6 runs (166 to 179 atoms): 70 to 1,006 s each on 16 vCPUs (AMD EPYC, Intel Xeon).", "a search for a fragment's poses with the learned potential PET-MAD (109 atoms): 1,008 s on 16 vCPUs (AMD EPYC).", "a search for a fragment's poses among spectators with the learned potential PET-MAD (179 atoms): 2,990 s on 16 vCPUs (Intel Xeon).", "r²SCAN+rVV10 single point on a slab in our DFT code, with a search for lower electronic states, 4 runs (166 to 179 atoms): 147 to 461 s each on 16 vCPUs (AMD EPYC, Intel Xeon).", "optB88-vdW single point on a slab in our DFT code, with a search for lower electronic states, 4 runs (166 to 179 atoms): 44 to 81 s each on 16 vCPUs (AMD EPYC, Intel Xeon).", "RPBE single point on a slab in our DFT code, with a search for lower electronic states, 4 runs (166 to 179 atoms): 33 to 63 s each on 16 vCPUs (AMD EPYC, Intel Xeon).", "rev-vdW-DF2 force constants of an adsorbate by finite differences in our DFT code, 3 runs (179 atoms): 667 to 1,802 s each on 16 vCPUs (AMD EPYC, Intel Xeon).", "rev-vdW-DF2 relaxation with a molecule's height held in our DFT code, with the learned potential PET-MAD choosing the steps, 2 runs (179 atoms): 151 to 374 s each on 16 vCPUs (AMD EPYC, Intel Xeon)."]}